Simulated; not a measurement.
{"formula": "LiMnO4·3H2O", "space_group": "P6_3mc", "property": "orbital make-up of the electronic states", "method": {"name": "r²SCAN+rVV10, with Löwdin's projections of the states", "program": "our DFT code", "known_error": "In our tests on 61 crystals, our DFT code and VASP agreed within 0.05 eV on a centre and 1 point on a share nine times in ten, but another choice of orbitals often changes a share by 10 to 60% of itself, and typically moves a centre by 0.1 eV, or by 0.3 for an early metal's d and 0.7 for a metal's p."}, "notes": ["Our DFT code projects the states on free atoms' orbitals, made orthogonal by Löwdin's method, and our own script averages over energy, so counts and shares are approximate.", "A shell's centre is the mean energy of the middle 80% of its filled states, over all its element's atoms, and its marks are the means around their 10% and 90% points. Its count includes its share of the bonds, so a formally empty shell has one too.", "What a shell has below the lowest energy that is counted, as in the 2s bands of N, O and F, is left out, so its count can be short.", "Energies are from the valence-band top, and states are counted down to −12 eV. A shell may have gaps between its marks, so its centre is a mean and needn't be a level. Weight in a distant band can pull a mark far out, and the centre too.", "The shares of the highest filled and the lowest empty state are means over any states that are degenerate with them. Those within 0.3 eV can differ, since a flatter band nearby can outweigh that state.", "The rest of the states lies in shells that aren't named, such as most elements' outer s, or in no orbital, as between the atoms. Most metals' empty p shells aren't projected on, so their neighbours' counts and shares take in part of that weight.", "The remaining notes are on the crystal's structure and ground state.", "The gap in r²SCAN+rVV10 is typically 20 to 30% too narrow, by our tests."], "values": {"filled_shells": {"Mn 3d": {"electrons_per_atom": 4.7, "centre_eV": -4.13, "lower_mark_eV": -4.7, "upper_mark_eV": -3.5}, "O 2p": {"electrons_per_atom": 4.8, "centre_eV": -2.35, "lower_mark_eV": -5.8, "upper_mark_eV": -0.3}, "H 1s": {"electrons_per_atom": 0.3, "centre_eV": -6.1, "lower_mark_eV": -6.7, "upper_mark_eV": -3.4}}, "shares_within_0.3_eV_of_the_valence_band_top_percent": {"O 2p": 99, "the rest": 1}, "shares_within_0.3_eV_of_the_conduction_band_bottom_percent": {"O 2p": 50, "Mn 3d": 47, "H 1s": 1, "the rest": 2}, "shares_of_the_highest_filled_state_percent": {"O 2p": 99, "the rest": 1}, "shares_of_the_lowest_empty_state_percent": {"Mn 3d": 48, "O 2p": 48, "H 1s": 1, "the rest": 2}}, "structure": {"cell": {"a": 7.6, "c": 5.236}, "sites": [["Li", "2a", 0, 0, 0], ["Mn", "2b", "1/3", "2/3", 0.2407], ["O", "2b", "1/3", "2/3", 0.9378], ["O", "6c", 0.1233, 0.8767, 0.7491], ["O", "6c", 0.4481, 0.5519, 0.3411], ["H", "12d", 0.0663, 0.3357, 0.763]], "relaxed_in": "r²SCAN+rVV10", "starting_structure": "a calculated one from the Materials Project"}, "ground_state": {"method": "r²SCAN+rVV10", "program": "our DFT code", "energy_above_hull_meV_per_atom": 46, "magnetic_order": "none"}, "run_times": {"this_property": ["Our DFT code, r²SCAN+rVV10 single point with density of states (30 atoms, 80 k-points, 891-point k-mesh for the density of states): 25 s on 16 vCPUs (AMD EPYC)."]}}